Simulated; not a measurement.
{"formula": "CsU(PO4)2", "space_group": "C2/m", "property": "electric field gradients and quadrupole couplings", "method": {"name": "r²SCAN+U (U = 1 eV on uranium)", "program": "dft", "known_error": "In our tests on 74 crystals, none a known magnet or with a U, 83 quadrupole couplings lay typically 10% from the measured ones, but small ones can be far off, and in four salts with nearly degenerate d orbitals Fe's Mössbauer splittings were mostly 1.6 to 3 times too large."}, "notes": ["The gradients are for atoms at rest. Vzz is the tensor's principal value of largest size. A coupling is the size of eQVzz/h, for the isotope's tabulated quadrupole moment Q (Stone, IAEA, INDC(NDS)-0833, 2021). A site's number counts its element's sites in the structure's order.", "Spin–orbit coupling is left out, which can move the gradients at and beside U. In our tests it moved some heavy elements' by next to nothing, and Bi's in Bi₂Se₃ by over half.", "The gradients are those of the magnetic state, whose order, uneven filling of the orbitals or slight distortion can give a site a gradient or an asymmetry that the structure's symmetry forbids. Where it makes a site's atoms differ, the largest is given. An NQR line leaves out the hyperfine field of that order, which would split it.", "The remaining notes are on the crystal's structure and ground state.", "The ground state's moments on uranium are the spins alone, without the orbital moments that spin–orbit coupling brings. The real moments on uranium, and their order, may be quite different, or they may vanish.", "In our tests on UO₂, CeO₂ and CeF₃, the gap in r²SCAN+U was about 1 to 3 eV too narrow (against the measured gaps in Chen and Kaltsoyannis, J. Phys. Chem. C 126, 11426, 2022; Lukens et al., Chemical Science, 2023; and Itoh et al., Journal of Luminescence, 2009).", "With spin–orbit coupling a gap in r²SCAN+U is usually too narrow, so it needn't be nearer the real one than the gap without.", "r²SCAN+U can choose the wrong magnetic order, or give one to a crystal that really has none."], "caution": "The crystal's structure or ground state is in some doubt; see the notes after the results.", "structure": {"cell": {"a": 9.048, "b": 5.509, "c": 8.952, "beta": 93.5}, "sites": [["Cs", "2a", 0, 0, 0], ["U", "2c", 0, 0, 0.5], ["P", "4i", 0.3596, 0, 0.703], ["O", "4i", 0.2245, 0, 0.5851], ["O", "4i", 0.319, 0, 0.8605], ["O", "8j", 0.0464, 0.2735, 0.337]], "relaxed_in": "r²SCAN+U (U = 1 eV on uranium)", "starting_structure": "a calculated one from the Open Quantum Materials Database"}, "values": {"sites": {"Cs": {"Vzz_1e21_V_per_m2": 3.68, "asymmetry": 0.78, "isotope": "133Cs", "quadrupole_coupling_size_MHz": 0.306, "highest_NQR_line_MHz": 0.061}, "U": {"Vzz_1e21_V_per_m2": null}, "P": {"Vzz_1e21_V_per_m2": -5.28, "asymmetry": 0.1}, "O1": {"Vzz_1e21_V_per_m2": 9.03, "asymmetry": 0.06, "Vzz_axis": "towards a neighbouring P", "isotope": "17O", "quadrupole_coupling_size_MHz": 5.59, "highest_NQR_line_MHz": 1.68}, "O2": {"Vzz_1e21_V_per_m2": 7.22, "asymmetry": 0.03, "Vzz_axis": "towards a neighbouring P", "isotope": "17O", "quadrupole_coupling_size_MHz": 4.47, "highest_NQR_line_MHz": 1.34}, "O3": {"Vzz_1e21_V_per_m2": 8.85, "asymmetry": 0.08, "Vzz_axis": "towards a neighbouring P", "isotope": "17O", "quadrupole_coupling_size_MHz": 5.48, "highest_NQR_line_MHz": 1.64}}}, "ground_state": {"method": "r²SCAN+U", "program": "dft", "energy_above_hull_meV_per_atom": 0, "magnetic_order": "ferromagnetic", "kind_of_order_is_decided_in_this_method": false}, "notes_on_the_results": {"notes": ["In 10²¹ V/m², Vzz comes out as +4.12 (asymmetry 0.69) at U. That isn't given as a value, since the f shell may be partly filled, and this calculation can't be relied on for which of its orbitals are filled.", "By Löwdin's projections, O1's p orbital along the axis of Vzz holds 1.50 electrons, and the two across it 1.73 each on average; O2's p orbital along the axis of Vzz holds 1.56 electrons, and the two across it 1.74 each on average; O3's p orbital along the axis of Vzz holds 1.51 electrons, and the two across it 1.73 each on average. These counts move charge from anions to cations, so they compare only between sites with like neighbours, and to about 0.03 electron. In our tests such counts followed large changes of a gradient, but not always those of about 10%.", "The remaining notes are on the crystal's structure and ground state.", "The crystal's relaxation moved far from the starting structure.", "The magnetic order is undecided, since the lowest states are too close to rank with confidence.", "The gap depends on the order: in r²SCAN+U and on the same k-points, another state, with opposed spins and no net moment, has a gap that is 0.07 eV wider.", "The electrons with a U may settle in several states, and this is the lowest that a search found in this cell."]}, "run_times": {"this_property": ["r²SCAN+U single point with electric field gradients (12 atoms, 192 k-points, spin-polarised): 15 s on 16 vCPUs (AMD EPYC).", "r²SCAN+U single point (12 atoms, 192 k-points, spin-polarised): 27 s on 16 vCPUs (AMD EPYC).", "Together these used 11 vCPU-minutes."]}}